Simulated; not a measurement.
{"formula": "Sr2(OH)2ICl", "space_group": "P3m1", "property": "refractive index and optical absorption", "method": {"name": "r²SCAN by independent particles, moved to HSE06's gap, without excitons, local fields, phonons or spin–orbit coupling", "program": "dft", "known_error": "In our tests on 54 crystals with direct gaps over 1.2 eV, it missed the refractive index measured below the gap by 3% on average, while Abbe numbers were about a quarter too high, and absorption near the edge was often only half the measured."}, "notes": ["If p, d or f levels of I form a band edge, spin–orbit coupling mixes them, which can brighten a weak or forbidden transition, though not one that parity forbids, and can shrink the spread between polarisations.", "The remaining notes are on the crystal's structure and ground state.", "The gap in r²SCAN is typically 20 to 30% too narrow, by our tests.", "With spin–orbit coupling a gap in r²SCAN is usually too narrow, so it needn't be nearer the real one than the gap without."], "caution": "Some of these results are doubtful; see the notes after them.", "structure": {"cell": {"a": 4.219, "c": 10.709}, "sites": [["Sr", "1a", 0, 0, 0], ["Sr", "1b", "1/3", "2/3", 0.459], ["O", "1c", "2/3", "1/3", 0.4019], ["O", "1c", "2/3", "1/3", 0.9421], ["H", "1c", "2/3", "1/3", 0.3116], ["H", "1c", "2/3", "1/3", 0.8517], ["I", "1a", 0, 0, 0.6765], ["Cl", "1b", "1/3", "2/3", 0.1727]], "relaxed_in": "r²SCAN", "starting_structure": "a calculated one from the Open Quantum Materials Database"}, "values": {"refractive_index_at_long_wavelengths": 1.75, "electronic_permittivity": 3.07, "refractive_index_at_589_nm": 1.78, "refractive_index_at_589_nm_by_polarisation": {"across c": 1.77, "along c": 1.79}, "birefringence_at_long_wavelengths": 0.02, "birefringence_at_589_nm": 0.019, "abbe_number": 36, "onset_of_direct_absorption_at_1_per_μm_eV": 5.67, "onset_above_band_gap_eV": 1.3, "onset_of_direct_absorption_at_10_per_μm_eV": 5.94, "direct_absorption_at_589_nm_per_μm": 0, "efficiency_of_an_ideal_solar_cell_0.5_μm_thick_by_direct_absorption_percent": 0.0}, "ground_state": {"method": "r²SCAN", "program": "dft", "energy_above_hull_meV_per_atom": 15, "magnetic_order": "none"}, "notes_on_the_results": {"notes": ["Every transition is moved up by 0.53 eV, which makes the least direct gap 4.38 eV, as in HSE06. That is also its band gap.", "The transition across r²SCAN's least direct gap, at Γ, is weak: its Kane energy 2|p|²/m is 0.65 eV, as a mean over polarisations (0.98 across c and 0.00 along c). That is summed over the 2 transitions within about 0.03 eV of the lowest. The first transition at that point whose mean Kane energy is 1 eV or more lies 1.32 eV higher.", "Direct absorption that is under 1 per μm, but can still matter in a thick piece, begins at the least direct gap of 4.38 eV.", "Some polarisation reaches 1 per μm at 5.65 eV, and at 6.07 eV all of them do, a spread of 0.42 eV. By axis, it is first reached at 5.65 eV across c and 6.07 eV along c.", "Up to 11 eV, the mean ε₂, smoothed by 0.1 eV, has peaks of 4.6 at 7.4 eV, 5.3 at 8.0 eV and 4.2 at 9.1 eV.", "Spin–orbit coupling, which is left out, narrows the least direct gap by 0.37 eV, and may move the onsets by as much.", "The onsets share the error of HSE06's gap. In our tests on crystals other than halides to which it gave 4 to 6 eV, HSE06 missed 14 measured band gaps by 0.4 eV on average, nearly always too narrow, and 28 edges of absorption by as much, either way."]}, "run_times": {"this_property": ["HSE06 single point with band energies (8 atoms, 36 k-points, bands at 1 k-point): 11 s on 16 vCPUs (Intel Xeon).", "r²SCAN single point with independent-particle optics (8 atoms, 144 k-points, 72 bands, k·p interpolation between the k-points): 75 s on 4 vCPUs (Intel Xeon).", "r²SCAN single point with independent-particle optics (8 atoms, 144 k-points, 1 k-point for the optics, 28 empty bands): 11 s on 4 vCPUs (Intel Xeon).", "Together these used 8.7 vCPU-minutes."]}}